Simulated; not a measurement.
{"formula": "Mg2Pt3O8", "space_group": "R-3m", "property": "refractive index and optical absorption", "method": {"name": "r²SCAN by independent particles, moved to HSE06's gap, without excitons, local fields, phonons or spin–orbit coupling", "program": "dft", "known_error": "In our tests on 54 crystals with direct gaps over 1.2 eV, it missed the refractive index measured below the gap by 3% on average, while Abbe numbers were about a quarter too high, and absorption near the edge was often only half the measured."}, "notes": ["If p, d or f levels of Pt form a band edge, spin–orbit coupling mixes them, which can brighten a weak or forbidden transition, though not one that parity forbids, and can shrink the spread between polarisations.", "If this gap lies between the filled and the empty d levels of Pt, excitations within that shell can absorb light far below it.", "The onsets share the error of HSE06's gap. We have no test on such crystals, and in our tests on nine compounds of Pd, Pt or Ir without moments, none an oxide, fluoride or chloride, HSE06 missed the measured gap by 0.3 eV on average, either way.", "Coordinates of k are in the reciprocal axes of the conventional cell.", "The remaining notes are on the crystal's structure and ground state.", "In our tests on compounds of Rh, Ir, Pd, Pt or Au with oxygen or a halogen, the gap in r²SCAN was typically 30 to 50% narrower than HSE06's, which may itself be too wide."], "values": {"refractive_index_at_long_wavelengths": 2.28, "electronic_permittivity": 5.19, "refractive_index_at_589_nm": 2.37, "refractive_index_at_589_nm_by_polarisation": {"across c": 2.41, "along c": 2.28}, "birefringence_at_long_wavelengths": 0.124, "birefringence_at_589_nm": 0.126, "abbe_number": 19, "onset_of_direct_absorption_at_1_per_μm_eV": 3.57, "onset_above_band_gap_eV": 0.06, "onset_of_direct_absorption_at_10_per_μm_eV": 3.86, "direct_absorption_at_589_nm_per_μm": 0, "efficiency_of_an_ideal_solar_cell_0.5_μm_thick_by_direct_absorption_percent": 1.0}, "structure": {"cell": {"a": 6.018, "c": 14.593}, "sites": [["Mg", "6c", 0, 0, 0.353], ["Pt", "9d", 0.5, 0, 0.5], ["O", "6c", 0, 0, 0.0983], ["O", "18h", 0.1521, 0.8479, 0.2457]], "relaxed_in": "r²SCAN", "starting_structure": "a calculated one, made by putting other elements into a structure from the Materials Project or the Crystallography Open Database and relaxing it with the learned potential PET-OMat"}, "ground_state": {"method": "r²SCAN", "program": "dft", "energy_above_hull_meV_per_atom": 27, "magnetic_order": "none"}, "notes_on_the_results": {"notes": ["Every transition is moved up by 1.36 eV, which makes the least direct gap 3.57 eV, as in HSE06. The band gap in HSE06 is 3.51 eV, and without phonons nothing is absorbed between the two.", "The transition across r²SCAN's least direct gap, at a point near k = (0, 0.48, 0.1), is weak: its Kane energy 2|p|²/m is 0.26 eV, as a mean over polarisations (0.05 across c and 0.67 along c). The first transition at that point whose mean Kane energy is 1 eV or more lies 2.76 eV higher.", "Some polarisation reaches 1 per μm at 3.57 eV, and at 3.66 eV all of them do, a spread of 0.09 eV. By axis, it is first reached at 3.66 eV across c and 3.57 eV along c.", "Up to 11 eV, the mean ε₂, smoothed by 0.1 eV, has peaks of 6.0 at 6.1 eV and 8.2 at 7.8 eV."]}, "run_times": {"this_property": ["HSE06 single point with band energies (13 atoms, 4×4×4 k-mesh, bands at 3 k-points): 17 s on 16 vCPUs (AMD EPYC).", "r²SCAN single point with independent-particle optics, 2 runs (13 atoms, 5×5×5 k-mesh): 12 s (1 k-point for the optics, 34 empty bands) and 3.3 min (51 empty bands, k·p interpolation between the k-points) on 4 vCPUs (AMD EPYC).", "Together these used 19 vCPU-minutes."]}}